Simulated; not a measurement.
{"formula": "Sc4PtGe3", "space_group": "Pmm2", "property": "optical response and colour of a metal", "method": {"name": "r²SCAN", "program": "dft", "known_error": "In our tests on 21 metals, its reflectance near 633 nm missed the measured one by 4 percentage points in the median, but by 19 to 28 in copper, TiN and AuAl₂, and in an earlier test by 38 in VN."}, "notes": ["The spectrum is that of independent particles, without local fields or spin–orbit coupling. The free electrons' damping isn't calculated, but taken as 0.1 eV. The transitions between bands are smeared by 0.1 eV, and their lifetimes, which would smooth peaks and dips, are left out.", "A reflectance is a flat surface's at normal incidence, and the colour is that of its mirror reflection in daylight. They and ε are means over polarisations. The film is free-standing and has that mean ε, and the sunlight is AM1.5G. The sphere is far smaller than the wavelength, and a value for a range is a mean over photon energy.", "The lowest plasmon is taken as the first energy at which ε₁ rises through zero with an ε₂ under 2, or under 5 if that zero is sharp. The strongest peak of energy loss can lie far higher. Over 8 eV ε₁ often grazes zero, so the plasmon can be many eV wide, and another zero could have counted. Its energy hasn't been tested against measurement."], "values": {"unscreened_plasma_energy_of_free_electrons_eV": 2.99, "least_unscreened_plasma_energy_over_polarisations_eV": 1.85, "polarisation_of_plasmon_and_onset": "along b", "lowest_plasmon_eV": 15.43, "interband_onset_eV": null, "reflectance_percent": {"450 nm": 42, "550 nm": 47, "633 nm": 52, "650 nm": 53}, "permittivity_at_633_nm": {"ε1": -0.27, "ε2": 18}, "interband_ε2": {"0.5 eV": 45, "0.75 eV": 42, "1 eV": 35, "1.25 eV": 25, "1.5 eV": 22, "2 eV": 17, "3 eV": 12, "5 eV": 9.8}, "plasmonic_quality_−ε1/ε2_at_633_nm": 0.02, "colour_CIELAB": {"L*": 74, "a*": 4, "b*": 5, "C*": 6}, "sunlight_absorbed_by_an_opaque_piece_percent": 47, "daylight_through_a_10_nm_film_percent": 31, "width_of_hyperbolic_range_eV": 0.0, "absorption_of_a_small_sphere_in_water_um2_per_um3": {"400 to 700 nm": 17, "700 to 1350 nm": 5.8}, "mean_interband_ε2_from_800_to_2500_nm": 33}, "structure": {"cell": {"a": 3.901, "b": 3.867, "c": 10.163}, "sites": [["Sc", "1a", 0, 0, 0], ["Sc", "1b", 0, 0.5, 0.2809], ["Sc", "1c", 0.5, 0, 0.5086], ["Sc", "1d", 0.5, 0.5, 0.7811], ["Pt", "1a", 0, 0, 0.7323], ["Ge", "1b", 0, 0.5, 0.5535], ["Ge", "1c", 0.5, 0, 0.233], ["Ge", "1d", 0.5, 0.5, 0.0598]], "relaxed_in": "r²SCAN", "starting_structure": "a calculated one from the Alexandria database"}, "ground_state": {"method": "r²SCAN", "program": "dft", "energy_above_hull_meV_per_atom": 37, "magnetic_order": "none"}, "notes_on_the_results": {"notes": ["The free electrons' plasma energy is 2.99 eV (3.1 along a, 3.7 along b and 1.8 along c). The plasmon is given for light polarised along b, where the crystal conducts best. That polarisation's ε₁ first rises through zero at 0.64 eV, but with an ε₂ of 42 that is too damped to count as a plasmon. The lowest zero that is sharp, or has little loss, is the plasmon at 15.43 eV.", "For light polarised along b, the ε₂ of the transitions between bands is already over 1 at 0.3 eV, the lowest energy that is looked at, so no onset is given. A clear window, in which it stays under 1 just above the plasmon, is looked for only where the plasmon lies under 5 eV.", "At 633 nm, by axis, ε is −1.1 + 14i along a, 2.7 + 19i along b and −2.4 + 19i along c. Depending on the polarisation, it reflects 50% along a, 51% along b and 55% along c, a contrast of 5 points.", "The absorption of a small sphere of it in water has no strong, clear peak between 0.5 and 5 eV, but rises to 53 μm² per μm³ by 5 eV. The sphere's plasmon needs ε₁ near −3.5 and a small ε₂.", "From 0.3 eV, the lowest energy that is looked at, to 1.58 eV, ε₁ is negative for one polarisation and positive for another, and that is the widest of several such stretches. But to count as hyperbolic it has to be larger in size than ε₂ in both, and no such range is 0.05 eV wide. Within that stretch it comes nearest at 0.40 eV, where ε is −28 + 67i along a, −59 + 53i along b and 45 + 49i along c."]}, "run_times": {"this_property": ["r²SCAN single point with independent-particle optics (8 atoms, 384 k-points, 192-point k-mesh for the optics, 124 bands, k·p interpolation between the k-points): 94 s on 4 vCPUs (AMD EPYC)."]}}